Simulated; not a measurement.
{"formula": "Mg2VO3(PO4)", "space_group": "Cm", "property": "infrared spectrum", "method": {"name": "r²SCAN, from the harmonic vibrations at Γ and the Born charges", "program": "dft", "known_error": "In our tests of r²SCAN on 200 measured infrared and Raman lines of 41 crystals, half of the frequencies were within 1.6% and nine in ten within 7%, soft ones worst, but no intensity was compared with a measurement."}, "notes": ["By symmetry, the optical modes are 17A′ + 13A″, seen in both Raman and infrared spectra.", "Only a few kinds of bond are examined in naming a mode's motion, so it may also stretch others.", "The lines are at their harmonic, transverse frequencies. Stability away from Γ wasn't calculated. Intensities are areas, averaged over directions and for a mole of the formula as it's written. A relative one has the largest as 100. Brackets give the direction of the field that is absorbed. Only the main shares of the kinetic energy are given.", "The remaining notes are on the crystal's structure and ground state.", "In our tests on thirteen oxides of pentavalent V, the gap in r²SCAN was from 13% narrower than the measured one to 30% wider, and more often wider."], "caution": "Some of these results are doubtful; see the notes after them.", "structure": {"cell": {"a": 6.391, "b": 8.445, "c": 4.736, "beta": 103.15}, "sites": [["Mg", "4b", 0, 0.1893, 0], ["V", "2a", 0.2606, 0, 0.5975], ["P", "2a", 0.7276, 0, 0.4051], ["O", "2a", 0.1166, 0, 0.2489], ["O", "2a", 0.5243, 0, 0.5332], ["O", "2a", 0.9124, 0, 0.6813], ["O", "4b", 0.227, 0.3504, 0.2229], ["O", "4b", 0.2613, 0.169, 0.7904]], "relaxed_in": "r²SCAN", "starting_structure": "a calculated one from the Open Quantum Materials Database"}, "values": {"infrared_active_lines": 30, "strongest_line_cm-1": 865, "its_intensity_km_per_mol": 1398, "total_intensity_km_per_mol": 10103, "highest_polar_longitudinal_frequency_cm-1": 1160, "lines": [{"frequency_cm-1": 113, "symmetry": "A″ (∥ b)", "relative_intensity": 2, "raman_active": true, "kinetic_energy": "O 85%"}, {"frequency_cm-1": 167, "symmetry": "A″ (∥ b)", "relative_intensity": 0, "raman_active": true, "kinetic_energy": "O 73%"}, {"frequency_cm-1": 177, "symmetry": "A′ (⊥ b)", "relative_intensity": 3, "raman_active": true, "kinetic_energy": "O 81%"}, {"frequency_cm-1": 216, "symmetry": "A″ (∥ b)", "relative_intensity": 2, "raman_active": true, "kinetic_energy": "Mg 70%, O 30%"}, {"frequency_cm-1": 222, "symmetry": "A′ (⊥ b)", "relative_intensity": 18, "raman_active": true, "kinetic_energy": "Mg 61%, O 25%"}, {"frequency_cm-1": 227, "symmetry": "A″ (∥ b)", "relative_intensity": 5, "raman_active": true, "kinetic_energy": "O 76%, Mg 24%"}, {"frequency_cm-1": 243, "symmetry": "A′ (⊥ b)", "relative_intensity": 21, "raman_active": true, "kinetic_energy": "O 45%, Mg 35%"}, {"frequency_cm-1": 256, "symmetry": "A″ (∥ b)", "relative_intensity": 0, "raman_active": true, "kinetic_energy": "Mg 61%, O 29%"}, {"frequency_cm-1": 270, "symmetry": "A′ (⊥ b)", "relative_intensity": 52, "raman_active": true, "kinetic_energy": "O 47%, Mg 29%, V 17%"}, {"frequency_cm-1": 306, "symmetry": "A″ (∥ b)", "relative_intensity": 18, "raman_active": true, "kinetic_energy": "O 58%, Mg 33%"}, {"frequency_cm-1": 331, "symmetry": "A′ (⊥ b)", "relative_intensity": 10, "raman_active": true, "kinetic_energy": "O 57%, V 27%, Mg 16%"}, {"frequency_cm-1": 342, "symmetry": "A′ (⊥ b)", "relative_intensity": 45, "raman_active": true, "kinetic_energy": "O 60%, Mg 20%, V 19%"}, {"frequency_cm-1": 354, "symmetry": "A″ (∥ b)", "relative_intensity": 5, "raman_active": true, "kinetic_energy": "O 74%, Mg 15%"}, {"frequency_cm-1": 355, "symmetry": "A′ (⊥ b)", "relative_intensity": 13, "raman_active": true, "kinetic_energy": "O 53%, Mg 40%"}, {"frequency_cm-1": 389, "symmetry": "A′ (⊥ b)", "relative_intensity": 4, "raman_active": true, "kinetic_energy": "O 89%"}, {"frequency_cm-1": 396, "symmetry": "A″ (∥ b)", "relative_intensity": 0, "raman_active": true, "kinetic_energy": "O 77%"}, {"frequency_cm-1": 448, "symmetry": "A′ (⊥ b)", "relative_intensity": 14, "raman_active": true, "kinetic_energy": "O 57%, Mg 32%"}, {"frequency_cm-1": 460, "symmetry": "A′ (⊥ b)", "relative_intensity": 24, "raman_active": true, "kinetic_energy": "O 84%"}, {"frequency_cm-1": 465, "symmetry": "A″ (∥ b)", "relative_intensity": 12, "raman_active": true, "kinetic_energy": "O 59%, Mg 39%"}, {"frequency_cm-1": 489, "symmetry": "A″ (∥ b)", "relative_intensity": 0, "raman_active": true, "kinetic_energy": "O 91%"}, {"frequency_cm-1": 543, "symmetry": "A′ (⊥ b)", "relative_intensity": 3, "raman_active": true, "kinetic_energy": "O 69%, P 28%"}, {"frequency_cm-1": 557, "symmetry": "A″ (∥ b)", "relative_intensity": 7, "raman_active": true, "kinetic_energy": "O 77%, P 21%"}, {"frequency_cm-1": 649, "symmetry": "A′ (⊥ b)", "relative_intensity": 9, "raman_active": true, "kinetic_energy": "O 46%, P 42%"}, {"frequency_cm-1": 829, "symmetry": "A′ (⊥ b)", "relative_intensity": 68, "raman_active": true, "kinetic_energy": "O 93%"}, {"frequency_cm-1": 865, "symmetry": "A″ (∥ b)", "relative_intensity": 100, "raman_active": true, "kinetic_energy": "O 66%, V 32%"}, {"frequency_cm-1": 865, "symmetry": "A′ (⊥ b)", "relative_intensity": 91, "raman_active": true, "kinetic_energy": "O 66%, V 32%"}, {"frequency_cm-1": 965, "symmetry": "A′ (⊥ b)", "relative_intensity": 40, "raman_active": true, "kinetic_energy": "O 76%, P 22%", "motion": "stretches P–O"}, {"frequency_cm-1": 1027, "symmetry": "A′ (⊥ b)", "relative_intensity": 45, "raman_active": true, "kinetic_energy": "O 84%, P 15%", "motion": "stretches P–O"}, {"frequency_cm-1": 1067, "symmetry": "A′ (⊥ b)", "relative_intensity": 67, "raman_active": true, "kinetic_energy": "O 74%, P 25%", "motion": "stretches P–O"}, {"frequency_cm-1": 1079, "symmetry": "A″ (∥ b)", "relative_intensity": 44, "raman_active": true, "kinetic_energy": "O 58%, P 41%", "motion": "stretches P–O"}]}, "ground_state": {"method": "r²SCAN", "program": "dft", "energy_above_hull_meV_per_atom": 8, "magnetic_order": "none"}, "notes_on_the_results": {"notes": ["The second strongest line, at 865 cm⁻¹, is 91% as strong as the strongest, so a small error could make them change places.", "The Born charges, as means over directions and each element's atoms, are 2.39 for Mg, 4.14 for V, 4.11 for P and −1.86 for O. A line's dipole needn't follow from the mean Born charges, since their principal values run from 3.35 to 5.34 for P and from −5.09 to −0.80 for O."]}, "run_times": {"this_property": ["r²SCAN DFPT Γ-point phonons, permittivity and Born charges with their ground state (11 atoms, 80 k-points, further k-points of its own for the field's response): 26 s on 16 vCPUs (AMD EPYC)."]}}